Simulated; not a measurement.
{"formula": "NbV3O8", "space_group": "Cm", "property": "magnetic ground state among collinear orders", "method": {"name": "r²SCAN+U (U = 1 eV on V)", "program": "dft", "known_error": "On oxides and halides with a U in our tests, it told rightly whether a magnet has a net moment or is an antiferromagnet in 158 of 184, missed measured ordered moments by 0.3 μB on average, and gave an order to 10 of 11 that really have none."}, "notes": ["The moments are spins alone, and a site's is that within a sphere whose radius is about 0.4 of its atom's shortest bond.", "A label such as V1 counts that element's sites, in the structure's order.", "In our tests on oxides, the gap in r²SCAN with a U missed measured ones by 0.5 eV on average, and was about as often too wide as too narrow."], "caution": "Some of these results are doubtful; see the notes after them.", "values": {"magnetic_order": "antiferromagnetic", "kind_of_order_is_decided_in_this_method": true, "net_moment_μB_per_formula_unit": 0.0, "site_moments_μB": {"V1": [0.81, -0.81], "V2": [1.38, -1.38], "V3": [0.77, -0.77], "O3": [0.09, -0.09], "O4": [0.13, -0.13]}, "list_of_orders": [{"order": "the ground state's order (spins opposed in none of the V1–V2 pairs at 2.99 Å, half of the V1–V3 pairs at 3.08 Å, none of the V2–V3 pairs at 3.38 Å, none at 3.62 Å, all of the V1–V1 pairs at 3.79 Å, all of the V2–V2 pairs at 3.79 Å and all of the V3–V3 pairs at 3.79 Å)", "energy_meV_per_magnetic_atom": -0.3}, {"order": "parallel spins", "energy_meV_per_magnetic_atom": 0}, {"order": "spins opposed in all of the V1–V2 pairs at 2.99 Å, half of the V1–V3 pairs at 3.08 Å, all of the V2–V3 pairs at 3.38 Å, none at 3.62 Å, all of the V1–V1 pairs at 3.79 Å, all of the V2–V2 pairs at 3.79 Å and all of the V3–V3 pairs at 3.79 Å", "energy_meV_per_magnetic_atom": 6.3}, {"order": "spins opposed in none of the V1–V2 pairs at 2.99 Å, half of the V1–V3 pairs at 3.08 Å, all of the V2–V3 pairs at 3.38 Å, all at 3.62 Å, all of the V1–V1 pairs at 3.79 Å, all of the V2–V2 pairs at 3.79 Å and all of the V3–V3 pairs at 3.79 Å", "energy_meV_per_magnetic_atom": 33}]}, "structure": {"cell": {"a": 12.188, "b": 3.794, "c": 6.592, "beta": 106.46}, "sites": [["Nb", "2a", 0, 0, 0], ["V", "2a", 0.0996, 0, 0.5806], ["V", "2a", 0.2955, 0, 0.9723], ["V", "2a", 0.396, 0, 0.5442], ["O", "2a", 0.0636, 0, 0.2815], ["O", "2a", 0.1351, 0, 0.9065], ["O", "2a", 0.2496, 0, 0.6453], ["O", "2a", 0.3329, 0, 0.2887], ["O", "2a", 0.4617, 0, 0.9358], ["O", "2a", 0.5567, 0, 0.571], ["O", "2a", 0.8342, 0, 0.9838], ["O", "2a", 0.937, 0, 0.6281]], "relaxed_in": "r²SCAN+U (U = 1 eV on V)", "starting_structure": "a calculated one from the Materials Project"}, "ground_state": {"method": "r²SCAN+U", "program": "dft", "energy_above_hull_meV_per_atom": 27}, "notes_on_the_results": {"notes": ["By their coarse meshes of k-points, the list's energies can be several meV off.", "Spins are parallel out to 2.98 Å, and opposed in half of the V1–V3 pairs at 3.08 Å and in none of the V2–V3 pairs at 3.38 Å. The pairs that O bridges at over 140° are V–O–V at 3.62 Å (166°) and 3.69 Å (149°), all parallel; and V–O–V at 3.79 Å (143 to 153°), all opposed.", "This is the lowest state found from 26 collinear starts. The list's distances and energies, per V, are from rougher runs with fewer k-points, on the structure relaxed from parallel spins. With the two compared states relaxed and with the full k-points, this state lies 1.9 meV per V below parallel spins. The list leaves out further states, from +7.1 up.", "The electrons with a U may settle in several states, and this is the lowest that a search found in this cell."]}}